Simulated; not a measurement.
{"formula": "Ba2Ti3O8", "space_group": "C2/m", "property": "surface energy and band edges", "of": {"face": "(3 1 -1)", "termination": "O, with O at 0.28 Å and Ti at 0.52 Å beneath it as cut"}, "method": {"name": "r²SCAN on a slab, with HSE06 for the band edges that are marked so", "program": "dft", "known_error": "In our tests on ten faces, ionisation energies were on average 0.4 eV off in HSE06 and 0.8 in r²SCAN, and up to 1.1 and 1.7 too low (MgO), and seven faces' affinities 0.3 and 0.4 eV off on average, and up to 0.9 and 1.2; the surface energy is untested."}, "notes": ["The cut breaks 6.8 Ba–O (2.57 to 2.80 Å) and 6.8 Ti–O (1.96 to 2.15 Å) bonds per nm², for the two new faces together.", "The slab is bare and stoichiometric. A learned potential (PET-OMat) chose its cut and starting positions, from which r²SCAN relaxed it, with its middle held. A reconstruction may have been missed.", "The remaining notes are on the crystal's structure and ground state.", "In a wide-gap oxide of Ti, V, Nb, Ta, Mo or W, the gap in r²SCAN is typically 0 to 15% below the measured edge of absorption, by our tests."], "caution": "Some of these results are doubtful; see the notes after them.", "structure": {"cell": {"a": 12.451, "b": 6.184, "c": 5.179, "beta": 109.71}, "sites": [["Ba", "4i", 0.2776, 0, 0.8266], ["Ti", "2a", 0, 0, 0], ["Ti", "4h", 0, 0.264, 0.5], ["O", "4i", 0.09, 0, 0.3957], ["O", "4i", 0.4026, 0, 0.5192], ["O", "8j", 0.0881, 0.2157, 0.8802]], "relaxed_in": "r²SCAN", "starting_structure": "a calculated one from the Alexandria database", "slab": {"atoms": 78, "thickness_A": 19.1, "surface_cell": {"a": 7.31, "b": 8.07, "gamma": 86.9}}}, "values": {"surface_energy_J_per_m2": 0.36, "ionisation_energy_eV": 5.89, "electron_affinity_eV": 2.8, "ionisation_energy_hse06_eV": 6.61, "electron_affinity_hse06_eV": 2.29, "gap_at_face_eV": 3.09, "tensile_surface_stress_averaged_over_directions_N_per_m": 0.5, "outer_atoms_move_out_from_slab_middle_A": {"O": -0.06}}, "ground_state": {"method": "r²SCAN", "program": "dft", "energy_above_hull_meV_per_atom": 77, "magnetic_order": "none"}, "notes_on_the_results": {"notes": ["Relaxing moves O atoms by up to 1.0 Å, so the values are of a face that has rearranged, and may no longer end as it was cut.", "The surface energy isn't converged with thickness: a thinner slab gives 0.42 J/m².", "Relaxed in a learned potential, the crystal itself gains a little by distorting, which may have lowered this surface energy by up to 0.02 J/m².", "The surface stress isn't converged with thickness: a thinner slab gives 1.0 N/m."]}, "run_times": {"this_property": ["The learned potential PET-OMat, first guess at the structure, which DFT may not use (13 atoms): 12 s on 4 vCPUs (AMD EPYC).", "The learned potential PET-OMat, screening and relaxations of candidate slabs, 3 runs (at most 128 atoms): from 60 s (1 face) to 9.2 min (16 faces) on 16 vCPUs (AMD EPYC), summing to 11 min.", "r²SCAN relaxation in a fixed cell, 6 runs (cell with vacuum): from 14 s (26 atoms, 12 k-points, 6 steps) to 58 s (78 atoms, 6 k-points, 10 steps) on 16 vCPUs (AMD EPYC), summing to 2.7 min.", "r²SCAN single point, 5 runs (cell with vacuum): from 13 s (52 atoms, 4 k-points) to 26 s (78 atoms, 9 k-points) on 16 vCPUs (AMD EPYC), summing to 85 s.", "r²SCAN single point, 7 runs: from 12 s (13 atoms, 60 k-points) to 34 s (26 atoms, 16 k-points, cell with vacuum) on 4 vCPUs (AMD EPYC), summing to 2.2 min.", "r²SCAN single point with band energies, 3 runs (cell with vacuum): from 26 s (39 atoms, 16 k-points, bands at 22 k-points) to 59 s (78 atoms, 9 k-points, bands at 20 k-points) on 16 vCPUs (AMD EPYC), summing to 1.9 min.", "r²SCAN single point with band energies, 2 runs (13 atoms, bands at 1 k-point): 8 s (30 k-points) and 9 s (48 k-points) on 4 vCPUs (AMD EPYC).", "HSE06 single point with band energies (13 atoms, 30 k-points, bands at 6 k-points): 14 s on 16 vCPUs (AMD EPYC).", "HSE06 single point, 3 runs (cell with vacuum): from 23 s (26 atoms, 6 k-points) to 48 s (52 atoms, 4 k-points) on 16 vCPUs (AMD EPYC), summing to 97 s.", "Together these used 5.3 vCPU-hours.", "These runs were for 3 cuts of its faces together."]}}